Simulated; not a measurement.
{"formula": "Cr2TaS6", "space_group": "C2/m", "property": "relaxed structure and formation energy", "method": {"name": "r²SCAN+rVV10", "program": "dft", "known_error": "On layered crystals in our tests, it missed measured formation enthalpies by 0.08 eV per atom and volumes by 1.9% on average. Its competing phases and elements may have used one too. Put on one zero, their energies agreed within 0.13 meV per atom in nine of ten, but about one magnetic run in fifty ended in another state."}, "notes": ["A learned potential took the relaxation's first steps, and DFT finished it. No distortion of lower symmetry was looked for, except any that an order of spins or orbitals brings, so the crystal may be unstable against one.", "The values with spin–orbit coupling rest on a further run, with no atom moved and the spins started along c. All the others leave it out.", "The hull is built from a list of measured and predicted phases of these elements, in the same method. Most of those were relaxed by a learned potential and then loosely by DFT, which in a few left the potential's cell as it was.", "In our tests the cohesive energies of 22 transition metals missed by 0.4 eV per atom on average, and a compound carries its elements' errors in proportion.", "The states at the Fermi level are averaged over about 0.1 eV.", "A label such as S1 counts that element's sites, in the structure's order.", "The formation energy is relative to antiferromagnetic bcc Cr, bcc Ta and orthorhombic S₈.", "Our list of phases has no other structure of this formula, so none was compared.", "Without a U, r²SCAN+rVV10 can turn an insulating sulfide or selenide with moments into a metal, as r²SCAN did GaV₄S₈ in our tests, though most such metals had no gap in HSE06 either.", "r²SCAN+rVV10 can give a metal moments that are too large, or that the real one lacks, and can choose the wrong order."], "caution": "Some of these results are doubtful; see the notes after them.", "values": {"formation_energy_eV_per_atom": -0.953, "energy_above_hull_meV_per_atom": 64, "cohesive_energy_eV_per_atom": 4.76, "band_gap_eV": 0.0, "states_at_fermi_level_per_eV_per_atom": 0.3, "unenhanced_sommerfeld_coefficient_mJ_per_K2_per_mol_of_atoms": 0.71, "density_g_per_cm3": 4.6, "volume_Å3_per_atom": 19.13, "magnetic_order": "antiferromagnetic", "kind_of_order_is_decided_in_this_method": true, "net_moment_μB_per_formula_unit": 0.0, "formation_energy_with_spin_orbit_eV_per_atom": -0.952, "band_gap_with_spin_orbit_eV": 0.0, "states_at_fermi_level_with_spin_orbit_per_eV_per_atom": 0.3, "dimensions_of_bonding": 2, "is_polar": false, "nearest_neighbours_Å": {"Cr–S": 2.32, "Ta–S": 2.42}, "neighbours": {"Cr": "6 S at 2.32 to 2.42 Å [CrS₆ octahedron, angles 87 to 94°]", "Ta": "6 S (2 at 2.42 and 4 at 2.45 Å) [TaS₆ octahedron]", "S1": "2 Cr at 2.41 Å and 1 Ta at 2.42 Å", "S2": "3 Cr (1 at 2.32 and 2 at 2.35 Å)", "S3": "1 Cr at 2.42 Å and 2 Ta at 2.45 Å"}, "shortest_distances_of_other_pairs_Å": {"Cr–Cr": 3.18, "Cr–Ta": 3.37, "Ta–Ta": 3.4}, "lowest_mixture_of_other_formulas": [{"formula": "Cr2S3", "space_group": "R-3", "share_of_atoms": 0.556, "formation_energy_eV_per_atom": -1.059, "structure_is_from": "the Materials Project"}, {"formula": "TaS3", "space_group": "P2_1/m", "share_of_atoms": 0.444, "formation_energy_eV_per_atom": -0.964, "structure_is_from": "the Materials Project"}], "energy_above_that_mixture_meV_per_atom": 64}, "structure": {"cell": {"a": 15.194, "b": 3.398, "c": 7.056, "beta": 109.12}, "sites": [["Cr", "4i", 0.3298, 0, 0.6565], ["Ta", "2a", 0, 0, 0], ["S", "4i", 0.1682, 0, 0.1008], ["S", "4i", 0.1689, 0, 0.5736], ["S", "4i", 0.4982, 0, 0.7496]], "relaxed_in": "r²SCAN+rVV10", "before_relaxation": {"source": "a calculated one from the Alexandria database", "space_group": "C2/m", "cell": {"a": 16.035, "b": 3.383, "c": 7.513, "beta": 112.04}, "sites": [["Cr", "4i", 0.3366, 0, 0.6757], ["Ta", "2a", 0, 0, 0], ["S", "4i", 0.1636, 0, 0.1015], ["S", "4i", 0.1779, 0, 0.5543], ["S", "4i", 0.4951, 0, 0.7573]]}}, "notes_on_the_results": {"notes": ["Through its 6 S, Cr shares edges with 4 Cr and 2 Ta. Through its 6 S, Ta shares edges with 4 Cr and 2 Ta.", "The strongest bonds, judged by their lengths, form layers, and the shortest contact between those is S–S at 3.54 Å.", "Against the structure on which the magnetic orders were first compared, the lowest one's relaxation strains the crystal by up to 2.6% and shifts atoms by up to 0.10 Å."]}, "run_times": {"relaxation_and_ground_state": ["The learned potential PET-OMat, first guess at the structure, which DFT may not use (9 atoms): 7 s on 4 vCPUs (Intel Xeon).", "r²SCAN+rVV10 single point (9 atoms, 60 k-points, spin-polarised): 12 s on 4 vCPUs (AMD EPYC).", "r²SCAN+rVV10 single point, 22 runs (light settings): from 6 s (9 atoms, 288 k-points) to 46 s (36 atoms, 96 k-points, spin-polarised) on 16 vCPUs (AMD EPYC), summing to 5.8 min.", "r²SCAN+rVV10 relaxation, 12 runs (spin-polarised): from 15 s (9 atoms, 525 k-points, 2 steps) to 2.1 min (36 atoms, 160 k-points, 6 steps) on 16 vCPUs (AMD EPYC), summing to 8.2 min.", "r²SCAN+rVV10 single point with band energies (18 atoms, 320 k-points, bands at 180 k-points, spin-polarised): 65 s on 16 vCPUs (AMD EPYC).", "r²SCAN+rVV10 single point with density of states (18 atoms, 54 k-points, 432-point k-mesh for the density of states, spin-polarised): 25 s on 16 vCPUs (AMD EPYC).", "r²SCAN+rVV10+SOC single point with density of states (18 atoms, 54 k-points, 432-point k-mesh for the density of states): 5.4 min on 16 vCPUs (AMD EPYC).", "Together these used 5.6 vCPU-hours."]}}